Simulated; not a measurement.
{"formula": "Sc6Ir5Al", "space_group": "Immm", "property": "electric field gradients and quadrupole couplings", "method": {"name": "r²SCAN", "program": "dft", "known_error": "These runs use's own PAW data, which differ from the ground state's."}, "notes": ["The gradients are for atoms at rest. Vzz is the tensor's principal value of largest size. A coupling is the size of eQVzz/h, for the isotope's tabulated quadrupole moment Q (Stone, IAEA, INDC(NDS)-0833, 2021). A site's number counts its element's sites in the structure's order.", "Spin–orbit coupling is left out, which can move the gradients at and beside Ir. In our tests it moved some heavy elements' by next to nothing, and Bi's in Bi₂Se₃ by over half."], "caution": "Some of these results are doubtful; see the notes after them.", "structure": {"cell": {"a": 4.575, "b": 6.453, "c": 13.756}, "sites": [["Sc", "4g", 0, 0.2419, 0], ["Sc", "8l", 0, 0.2541, 0.3303], ["Ir", "2b", 0, 0.5, 0.5], ["Ir", "4i", 0, 0, 0.1673], ["Ir", "4j", 0.5, 0, 0.3375], ["Al", "2c", 0.5, 0.5, 0]], "relaxed_in": "r²SCAN", "starting_structure": "a calculated one from the Alexandria database"}, "values": {"sites": {"Sc1": {"Vzz_1e21_V_per_m2": 1.51, "asymmetry": 0.95, "isotope": "45Sc", "quadrupole_coupling_size_MHz": 8.04, "highest_NQR_line_MHz": 1.56}, "Sc2": {"Vzz_1e21_V_per_m2": 1.73, "asymmetry": 0.24, "isotope": "45Sc", "quadrupole_coupling_size_MHz": 9.18, "highest_NQR_line_MHz": 1.96}, "Ir1": {"Vzz_1e21_V_per_m2": -5.95, "asymmetry": 0.58, "Vzz_axis": "along b", "isotope": "191Ir", "quadrupole_coupling_size_MHz": 117, "highest_NQR_line_MHz": 61.8}, "Ir2": {"Vzz_1e21_V_per_m2": 2.06, "asymmetry": 0.05, "Vzz_axis": "along b", "isotope": "191Ir", "quadrupole_coupling_size_MHz": 40.7, "highest_NQR_line_MHz": 20.4}, "Ir3": {"Vzz_1e21_V_per_m2": 5.56, "asymmetry": 0.2, "Vzz_axis": "along b", "isotope": "191Ir", "quadrupole_coupling_size_MHz": 110, "highest_NQR_line_MHz": 55.2}, "Al": {"Vzz_1e21_V_per_m2": -0.37, "asymmetry": 0.42, "isotope": "27Al", "quadrupole_coupling_size_MHz": 1.31, "highest_NQR_line_MHz": 0.38}}}, "ground_state": {"method": "r²SCAN", "program": "dft", "energy_above_hull_meV_per_atom": 29, "magnetic_order": "none"}, "notes_on_the_results": {"notes": ["By Löwdin's projections in the DFT code, Ir1's d orbitals hold 8.06 electrons, and dxy + dx²−y² − (dxz + dyz)/2 − dz² is +0.04, with z along the axis of Vzz; Ir2's d orbitals hold 8.11 electrons, and dxy + dx²−y² − (dxz + dyz)/2 − dz² is 0.00, with z along the axis of Vzz; Ir3's d orbitals hold 8.08 electrons, and dxy + dx²−y² − (dxz + dyz)/2 − dz² is 0.00, with z along the axis of Vzz. These counts move charge from anions to cations, so they compare only between sites with like neighbours, and to about 0.03 electron. A positive imbalance makes Vzz more positive, but uneven p orbitals, which aren't counted, often outweigh it.", "The gradient at Ir1, Ir2 and Ir3 is less sure than the known error says.", "At Sc1, Sc2 and Al, a coarser mesh of k-points may change the gradient by up to a quarter, or by 0.04 × 10²¹ V/m² where it is small.", "Where the asymmetry is near 1, Vzz's sign and axis say little."]}, "run_times": {"this_property": ["r²SCAN single point with electric field gradients (12 atoms, 960 k-points): 60 s on 4 vCPUs (Intel Xeon).", "r²SCAN single point with electric field gradients on a coarser k-mesh as a check (12 atoms, 480 k-points): 34 s on 4 vCPUs (Intel Xeon).", "r²SCAN single point (12 atoms, 480 k-points): 13 s on 16 vCPUs (AMD EPYC).", "Together these used 9.7 vCPU-minutes."]}}